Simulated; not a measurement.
{"formula": "Ba3MgRh2O9", "space_group": "P6_3/mmc", "property": "electric field gradients and quadrupole couplings", "method": {"name": "r²SCAN", "program": "dft", "known_error": "In our tests on 74 crystals, none a known magnet or with a U, 83 quadrupole couplings lay typically 10% from the measured ones, but small ones can be far off, and in four salts with nearly degenerate d orbitals Fe's Mössbauer splittings were mostly 1.6 to 3 times too large."}, "notes": ["The gradients are for atoms at rest. Vzz is the tensor's principal value of largest size. A coupling is the size of eQVzz/h, for the isotope's tabulated quadrupole moment Q (Stone, IAEA, INDC(NDS)-0833, 2021). A site's number counts its element's sites in the structure's order.", "The remaining notes are on the crystal's structure and ground state.", "Without a U, r²SCAN can turn an insulating oxide or halide with moments into a metal.", "r²SCAN can give a metal moments that are too large, or that the real one lacks, and can choose the wrong order."], "caution": "Some of these results are doubtful; see the notes after them.", "structure": {"cell": {"a": 5.755, "c": 14.186}, "sites": [["Ba", "2b", 0, 0, 0.25], ["Ba", "4f", "1/3", "2/3", 0.0879], ["Mg", "2a", 0, 0, 0], ["Rh", "4f", "1/3", "2/3", 0.6545], ["O", "6h", 0.5171, 0.0342, 0.25], ["O", "12k", 0.1711, 0.3422, 0.5822]], "relaxed_in": "r²SCAN", "starting_structure": "a guess, made by putting other elements into another crystal's structure, and relaxing or resizing it with learned potentials"}, "values": {"sites": {"Ba1": {"Vzz_1e21_V_per_m2": 0.98, "asymmetry": 0.65, "isotope": "137Ba", "quadrupole_coupling_size_MHz": 5.61, "highest_NQR_line_MHz": 3.0}, "Ba2": {"Vzz_1e21_V_per_m2": 4.97, "asymmetry": 0.1, "isotope": "137Ba", "quadrupole_coupling_size_MHz": 28.4, "highest_NQR_line_MHz": 14.2}, "Mg": {"Vzz_1e21_V_per_m2": 0.28, "asymmetry": 0.12, "Vzz_axis": "along c", "isotope": "25Mg", "quadrupole_coupling_size_MHz": 1.33, "highest_NQR_line_MHz": 0.398}, "Rh": {"Vzz_1e21_V_per_m2": -5.82, "asymmetry": 0.83}, "O1": {"Vzz_1e21_V_per_m2": -8.67, "asymmetry": 0.07, "isotope": "17O", "quadrupole_coupling_size_MHz": 5.37, "highest_NQR_line_MHz": 1.61}, "O2": {"Vzz_1e21_V_per_m2": 8.75, "asymmetry": 0.06, "isotope": "17O", "quadrupole_coupling_size_MHz": 5.41, "highest_NQR_line_MHz": 1.62}}}, "ground_state": {"method": "r²SCAN", "program": "dft", "energy_above_hull_meV_per_atom": 0, "magnetic_order": "antiferromagnetic", "kind_of_order_is_decided_in_this_method": false}, "notes_on_the_results": {"notes": ["Among the atoms of Mg, Vzz lies along 2 different directions.", "At Ba1, Ba2, Rh, O1 and O2, a coarser mesh of k-points may change the gradient by up to a quarter, or by 0.04 × 10²¹ V/m² where it is small.", "The gradients are those of the magnetic state, whose order, uneven filling of the orbitals or slight distortion can give a site a gradient or an asymmetry that the structure's symmetry forbids. Where it makes a site's atoms differ, the largest is given. Vzz runs from −8.67 to −8.41 at O1 and from +8.24 to +8.75 at O2. An NQR line leaves out the hyperfine field of that order, which would split it.", "Where the asymmetry is near 1, Vzz's sign and axis say little.", "The remaining notes are on the crystal's structure and ground state.", "The magnetic order is undecided, since the lowest states are too close to rank with confidence.", "In its magnetic order, a distortion shifts atoms by up to 0.02 Å, which is averaged out in the structure that is given.", "The ground state leaves out spin–orbit coupling, which is strong on Rh, and can change or remove the moments, and with them the order and any gap."]}, "run_times": {"this_property": ["r²SCAN single point with electric field gradients, 2 runs (60 atoms, spin-polarised): 2.6 min (60 k-points) and 3.6 min (126 k-points) on 16 vCPUs (AMD EPYC)."]}}